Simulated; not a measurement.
{"formula": "TlSr2FeO5", "space_group": "Cmc2_1", "property": "magnetic ordering temperature, exchange couplings and magnons", "method": {"name": "r²SCAN linear response, with a classical Monte Carlo", "program": "The DFT code and UppASD 6.0.2"}, "notes": ["The spins are turned slightly, with all the electrons free to relax, and the energy is mapped on E = −Σ J e·e over pairs of unit vectors, so a positive J favours parallel spins.", "The response leaves out the U with which the crystal was relaxed.", "The Curie–Weiss temperature is much rougher than an ordering temperature, and can have the wrong sign where couplings compete.", "A coupling's neighbours are the number of such pairs that an atom of its first site has, on average.", "With the same couplings, quantum spins S would have mean-field and Curie–Weiss temperatures (S + 1)/S times as large as these classical ones.", "An element's sites are numbered as they come in the structure.", "The values leave out spin–orbit coupling.", "The remaining notes are on the crystal's structure and ground state.", "In our tests on oxides, the gap in r²SCAN with a U missed measured ones by 0.5 eV on average, and was about as often too wide as too narrow.", "r²SCAN+U can choose the wrong magnetic order, or give one to a crystal that really has none."], "caution": "Some of these results are doubtful; see the notes after them.", "structure": {"cell": {"a": 3.397, "b": 14.554, "c": 10.352}, "sites": [["Tl", "4a", 0, 0.2167, 0], ["Sr", "4a", 0, 0.1172, 0.2977], ["Sr", "4a", 0, 0.1282, 0.7159], ["Fe", "4a", 0, 0.4923, 0.5265], ["O", "4a", 0, 0.0479, 0.9631], ["O", "4a", 0, 0.2876, 0.3554], ["O", "4a", 0, 0.2957, 0.6409], ["O", "4a", 0, 0.3792, -0.0078], ["O", "4a", 0, 0.5021, 0.2065]], "relaxed_in": "r²SCAN+U (U = 2.5 eV on Fe)", "starting_structure": "a calculated one from the Alexandria database"}, "values": {"neel_temperature_K": null, "mean_field_temperature_K": 482, "curie_weiss_temperature_K": -489, "model_keeps_the_order": true, "magnon_bandwidth_meV": 53, "fastest_magnon_speed_km_per_s": 27, "mean_spins_with_what_they_induce_μB": {"Fe": 4.87}, "chief_couplings": [{"pair": "Fe–Fe", "distance_Å": 3.4, "neighbours": 2, "spins": "opposed", "J_meV": -61.1}, {"pair": "Fe–Fe", "distance_Å": 5.18, "neighbours": 2, "spins": "parallel", "J_meV": -1.1}, {"pair": "Fe–Fe", "distance_Å": 6.2, "neighbours": 4, "spins": "opposed", "J_meV": -0.8}, {"pair": "Fe–Fe", "distance_Å": 7.47, "neighbours": 4, "spins": "half opposed", "J_meV": 0.05}]}, "ground_state": {"method": "r²SCAN+U", "program": "dft", "energy_above_hull_meV_per_atom": 30, "magnetic_order": "antiferromagnetic"}, "notes_on_the_results": {"notes": ["In this calculation it is an insulator. The moments on O4 (0.22 μB) and O5 (0.27 μB) count as induced, and not as spins. Induced moments are by Hirshfeld's partitioning.", "All of one atom's couplings add up to: Fe +125 meV. In such a sum each counts as positive where it favours this order. The model fades them out between 7 and 14 Å, and each sum is of the faded ones, though the chief couplings are given whole. In the model, parallel spins lie 126 meV per spin above this order, with the structure held.", "This order isn't quite stable in the model, but cooling it in UppASD finds nothing that is lower by a thousandth of its energy.", "In a classical Monte Carlo (UppASD) it orders at 53 K, against 482 K in mean field. Its couplings of over a twentieth of the strongest join the spins only into chains. The Monte Carlo's figure then rests on what little holds the order together, and on the shape of the sample that was simulated, so it isn't given as a value. Whether and where the real crystal orders would also depend on quantum fluctuations and on the anisotropy, which is left out.", "The magnons are from linear spin-wave theory without anisotropy. The long waves' speed in the slowest direction couldn't be settled.", "The response is on a k-mesh of 40 points, with a smearing of 0.05 eV.", "For Cr, Mn, Fe and Ni, r²SCAN's couplings are usually too strong (judging by Alaei et al., arXiv:2504.15764). Classical spins order too low, which partly hides that in the temperature.", "The remaining notes are on the crystal's structure and ground state.", "The crystal's relaxation moved far from the starting structure."]}, "run_times": {"this_property": ["r²SCAN single point (36 atoms, 36 k-points, spin-polarised, light settings): 28 s on 16 vCPUs (Intel Xeon).", "r²SCAN single point with exchange couplings (36 atoms, 40 k-points, spin-polarised): 7.6 min on 16 vCPUs (Intel Xeon).", "UppASD, classical Heisenberg Monte Carlo temperature scan with the model's ground state and spin waves (4 spins and 176 couplings per cell, supercells of some thousands of spins): 2.5 min on 2 vCPUs (AMD EPYC).", "Together these used 2.2 vCPU-hours."]}}